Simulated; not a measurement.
{"formula": "ZnGaAl5", "space_group": "P4/mmm", "property": "plasma frequency and Fermi velocity", "method": {"name": "r²SCAN", "program": "The DFT code and BoltzTraP2 26.3.1", "known_error": "In our tests on 28 metals, its plasma frequencies missed the measured ones by 13% in the median and were mostly too high, most of all in the magnets Fe and FeSn, at 1.7 and 2.6 times the measured."}, "notes": ["BoltzTraP2 interpolated the bands from 1014 irreducible k-points. The sums over the Fermi surface are at 300 K, without spin–orbit coupling. The plasma frequency is Drude's, unscreened. All electrons are taken to have one mean free path λ, which isn't calculated. Correlations that make electrons heavier are left out."], "values": {"plasma_frequency_eV": 9.51, "rms_fermi_velocity_1e5_m_per_s": 12.5, "resistivity_times_mean_free_path_1e-16_ohm_m2": 7.17, "lowest_plasma_frequency_eV": 8.71, "highest_plasma_frequency_eV": 9.89, "resistivity_times_mean_free_path_along_best_axis_1e-16_ohm_m2": 6.71, "resistivity_times_mean_free_path_along_worst_axis_1e-16_ohm_m2": 8.33}, "structure": {"cell": {"a": 3.954, "c": 7.624}, "sites": [["Zn", "1a", 0, 0, 0], ["Ga", "1b", 0, 0, 0.5], ["Al", "1d", 0.5, 0.5, 0.5], ["Al", "4i", 0, 0.5, 0.2249]], "relaxed_in": "r²SCAN", "starting_structure": "a calculated one from the Alexandria database"}, "ground_state": {"method": "r²SCAN", "program": "dft", "energy_above_hull_meV_per_atom": 100, "magnetic_order": "none"}, "notes_on_the_results": {"notes": ["The plasma frequency is 9.89 eV in the ab plane and 8.71 along c, with a root mean square of 9.51. On their own k-mesh, these sums have 0.38 states per eV and atom at the Fermi level.", "The resistivity times λ is 6.71 × 10⁻¹⁶ Ω m² in the ab plane and 8.33 along c, with a harmonic mean of 7.17."]}, "run_times": {"this_property": ["r²SCAN single point with band energies, 2 runs (7 atoms, 384 k-points): 10 s (bands at 72 k-points) and 13 s (bands at 175 k-points) on 4 vCPUs (AMD EPYC).", "r²SCAN single point with band energies, 5 runs (7 atoms, 384 k-points): from 4 s (bands at 320 k-points) to 8 s (bands at 1,014 k-points) on 16 vCPUs (AMD EPYC), summing to 29 s.", "BoltzTraP2, band interpolation and Boltzmann transport, 4 runs (7 atoms, 8 bands): from 16 s (405 irreducible k-points) to 21 s (1,014 irreducible k-points) on 4 vCPUs, summing to 72 s.", "Together these used 14 vCPU-minutes."]}}